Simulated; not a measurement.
{"material": "amorphous B₀.₆Nb₀.₄O₁.₉ on 4H-SiC", "family": "amorphous insulators on GaN and silicon carbide", "design": {"channel": "4H-SiC", "host": "B", "guest": "Nb", "share": 0.4, "nitrogen": 0}, "what": "one periodic stack of amorphous B₀.₆Nb₀.₄O₁.₉ and 4H-SiC(0001), with two interfaces", "formula": "Nb15B23C120H24O84Si120", "method": "Quenched from the melt with the learned potential PET-MAD, and partly relaxed in r²SCAN with the channel's inner planes held. The barriers use this stack's line-up, HSE06 edges for the channel, and dielectric-dependent PBE0 edges for the vibrating glass. The channel is two mirrored halves, whose backs are capped with hydrogen and face each other across a gap.", "check_against_measurements": {"summary": "Barriers for holes were compared with 18 photoemission values from three groups, mostly of simple oxides on GaN. A change of insulator within one group's values was 0.63 eV off, against 1.03 eV for predicting no change, but among the metal oxides alone it was hardly better than predicting no change. Barriers for electrons failed the same check (1.6 eV off, no better than no change), and oxynitrides, the interface's own dipole and the other properties are unchecked.", "properties": {"barrier for holes": {"bar": "missed, with an error in a change of 0.63 eV, where 0.5 was allowed and predicting no change gives 1.03", "least_change_taken_as_resolved": "0.65 eV"}}, "failed": {"barrier for electrons": "an error in a change of 1.63 eV, against a bar of 0.50 and 1.60 for predicting no change"}}, "known_limit": "Against 12 measured cases on GaN and SiC, ten of this method's conduction edges were within about 0.8 eV, as often high as low. MgO's was about 3 eV too low, and that of an oxide of Al and Ti 1.5 eV too high. So a change in the barrier for electrons between insulators was no better than predicting none.", "caveats": ["By our own rule, a cell is partly crystallised if its cations' strongest Bragg peak is over half a perfect crystal's. Glassy ones have 0.15 to 0.4 of it, and some lie between.", "The hybrid's gaps of these glasses can miss those of real films by about 2 eV either way. Silica's is 9.9 eV against a measured 8.9 (Afanas'ev and Stesmans, 2000), and MgO's barriers on GaN are 2.3 eV for holes and 0.1 for electrons, against a measured 1.2 and 2.8 (Supardan and colleagues, 2019)."], "quench_ps": 14.1, "partly_crystallised": false, "strongest_bragg_peak_of_the_cations": 0.168, "barriers_ev": {"electrons": 0.704, "holes": 2.41}, "r2scan_gap_at_one_k_point_ev": 1.697, "largest_force_left_ev_angstrom": 0.155, "structure_from_learned_potential": {"lattice_angstrom": [[9.228, 5.328, 0.0], [-9.228, 5.328, 0.0], [0.0, 0.0, 49.634]], "sites_fractional": [["Si", 0.9947, 0.5005, 0.5525], ["Si", 0.1695, 0.8423, 0.5529], ["Si", 0.9948, 0.9963, 0.5516], ["Si", 0.1664, 0.3395, 0.5519], ["Si", 0.3288, 0.6629, 0.5521], ["Si", 0.3292, 0.1632, 0.5522], ["Si", 0.4951, 0.4971, 0.5517], ["Si", 0.6609, 0.832, 0.5536], ["Si", 0.5017, 0.0055, 0.5529], ["Si", 0.6584, 0.3333, 0.5513], ["Si", 0.8355, 0.6721, 0.5516], ["Si", 0.8281, 0.1689, 0.5529], ["C", 0.1637, 0.6696, 0.5408], ["C", 0.3346, 0.0021, 0.5391], ["C", 0.1626, 0.1672, 0.5409], ["C", 0.3322, 0.501, 0.5383], ["C", 0.4962, 0.8335, 0.5408], ["C", 0.4925, 0.3309, 0.5387], ["C", 0.6643, 0.6671, 0.5403], ["C", 0.8285, 0.9998, 0.5405], ["C", 0.6651, 0.1696, 0.5387], ["C", 0.8291, 0.5015, 0.54], ["C", 0.0016, 0.8354, 0.5385], ["C", 0.9972, 0.3345, 0.5399], ["Si", 0.1661, 0.6675, 0.502], ["Si", 0.3339, 0.0004, 0.5014], ["Si", 0.166, 0.1668, 0.5019], ["Si", 0.3333, 0.5002, 0.501], ["Si", 0.4994, 0.8334, 0.502], ["Si", 0.4983, 0.3323, 0.5011], ["Si", 0.6661, 0.667, 0.5018], ["Si", 0.832, 0.9998, 0.5019], ["Si", 0.6663, 0.1671, 0.5013], ["Si", 0.8327, 0.5002, 0.5016], ["Si", 0.0007, 0.8336, 0.5011], ["Si", 0.9993, 0.3335, 0.5017], ["C", 0.1667, 0.5, 0.4888], ["C", 0.3333, 0.8333, 0.4888], ["C", 0.1667, 1.0, 0.4888], ["C", 0.3333, 0.3333, 0.4888], ["C", 0.5, 0.6667, 0.4888], ["C", 0.5, 0.1667, 0.4888], ["C", 0.6667, 0.5, 0.4888], ["C", 0.8333, 0.8333, 0.4888], ["C", 0.6667, 1.0, 0.4888], ["C", 0.8333, 0.3333, 0.4888], ["C", 0.0, 0.6667, 0.4888], ["C", 0.0, 0.1667, 0.4888], ["Si", 0.1667, 0.5, 0.4507], ["Si", 0.3333, 0.8333, 0.4507], ["Si", 0.1667, 1.0, 0.4507], ["Si", 0.3333, 0.3333, 0.4507], ["Si", 0.5, 0.6667, 0.4507], ["Si", 0.5, 0.1667, 0.4507], ["Si", 0.6667, 0.5, 0.4507], ["Si", 0.8333, 0.8333, 0.4507], ["Si", 0.6667, 1.0, 0.4507], ["Si", 0.8333, 0.3333, 0.4507], ["Si", 0.0, 0.6667, 0.4507], ["Si", 0.0, 0.1667, 0.4507], ["C", 0.1667, 0.6667, 0.438], ["C", 0.3333, 0.0, 0.438], ["C", 0.1667, 0.1667, 0.438], ["C", 0.3333, 0.5, 0.438], ["C", 0.5, 0.8333, 0.438], ["C", 0.5, 0.3333, 0.438], ["C", 0.6667, 0.6667, 0.438], ["C", 0.8333, 0.0, 0.438], ["C", 0.6667, 0.1667, 0.438], ["C", 0.8333, 0.5, 0.438], ["C", 0.0, 0.8333, 0.438], ["C", 0.0, 0.3333, 0.438], ["Si", 0.1667, 0.6667, 0.3999], ["Si", 0.3333, 0.0, 0.3999], ["Si", 0.1667, 0.1667, 0.3999], ["Si", 0.3333, 0.5, 0.3999], ["Si", 0.5, 0.8333, 0.3999], ["Si", 0.5, 0.3333, 0.3999], ["Si", 0.6667, 0.6667, 0.3999], ["Si", 0.8333, 0.0, 0.3999], ["Si", 0.6667, 0.1667, 0.3999], ["Si", 0.8333, 0.5, 0.3999], ["Si", 0.0, 0.8333, 0.3999], ["Si", 0.0, 0.3333, 0.3999], ["C", 1.0, 0.5, 0.3874], ["C", 0.1667, 0.8333, 0.3874], ["C", 0.0, 0.0, 0.3874], ["C", 0.1667, 0.3333, 0.3874], ["C", 0.3333, 0.6667, 0.3874], ["C", 0.3333, 0.1667, 0.3874], ["C", 0.5, 0.5, 0.3874], ["C", 0.6667, 0.8333, 0.3874], ["C", 0.5, 1.0, 0.3874], ["C", 0.6667, 0.3333, 0.3874], ["C", 0.8333, 0.6667, 0.3874], ["C", 0.8333, 0.1667, 0.3874], ["Si", 1.0, 0.5, 0.3492], ["Si", 0.1667, 0.8333, 0.3492], ["Si", 0.0, 0.0, 0.3492], ["Si", 0.1667, 0.3333, 0.3492], ["Si", 0.3333, 0.6667, 0.3492], ["Si", 0.3333, 0.1667, 0.3492], ["Si", 0.5, 0.5, 0.3492], ["Si", 0.6667, 0.8333, 0.3492], ["Si", 0.5, 1.0, 0.3492], ["Si", 0.6667, 0.3333, 0.3492], ["Si", 0.8333, 0.6667, 0.3492], ["Si", 0.8333, 0.1667, 0.3492], ["C", 0.1667, 0.6667, 0.3365], ["C", 0.3333, 0.0, 0.3365], ["C", 0.1667, 0.1667, 0.3365], ["C", 0.3333, 0.5, 0.3365], ["C", 0.5, 0.8333, 0.3365], ["C", 0.5, 0.3333, 0.3365], ["C", 0.6667, 0.6667, 0.3365], ["C", 0.8333, 0.0, 0.3365], ["C", 0.6667, 0.1667, 0.3365], ["C", 0.8333, 0.5, 0.3365], ["C", 0.0, 0.8333, 0.3365], ["C", 0.0, 0.3333, 0.3365], ["H", 0.1667, 0.6667, 0.3149], ["H", 0.3333, 0.0, 0.3149], ["H", 0.1667, 0.1667, 0.3149], ["H", 0.3333, 0.5, 0.3149], ["H", 0.5, 0.8333, 0.3149], ["H", 0.5, 0.3333, 0.3149], ["H", 0.6667, 0.6667, 0.3149], ["H", 0.8333, 0.0, 0.3149], ["H", 0.6667, 0.1667, 0.3149], ["H", 0.8333, 0.5, 0.3149], ["H", 0.0, 0.8333, 0.3149], ["H", 0.0, 0.3333, 0.3149], ["Si", 0.9975, 0.5043, 0.001], ["Si", 0.168, 0.834, 0.0005], ["Si", 0.9975, 0.0005, 0.0005], ["Si", 0.1642, 0.334, 0.0002], ["Si", 0.3275, 0.666, 0.9992], ["Si", 0.3313, 0.1657, 0.0007], ["Si", 0.4985, 0.4997, 0.9997], ["Si", 0.6675, 0.8342, 0.9999], ["Si", 0.5002, 0.0002, 0.0011], ["Si", 0.6661, 0.3319, 0.0014], ["Si", 0.8335, 0.664, 0.0003], ["Si", 0.829, 0.1649, 0.9998], ["C", 0.1651, 0.6668, 0.0136], ["C", 0.3334, 0.001, 0.0129], ["C", 0.1647, 0.167, 0.0128], ["C", 0.3322, 0.501, 0.0121], ["C", 0.4981, 0.8308, 0.0119], ["C", 0.4991, 0.3335, 0.0126], ["C", 0.6664, 0.6659, 0.0116], ["C", 0.8319, 0.0008, 0.0131], ["C", 0.6662, 0.1665, 0.0137], ["C", 0.8306, 0.4987, 0.0137], ["C", 0.9992, 0.8337, 0.0123], ["C", 0.9972, 0.3344, 0.0115], ["Si", 0.1666, 0.6667, 0.0511], ["Si", 0.3333, 0.0003, 0.0509], ["Si", 0.1663, 0.1667, 0.0508], ["Si", 0.3332, 0.5004, 0.0505], ["Si", 0.4995, 0.8326, 0.0504], ["Si", 0.4998, 0.3334, 0.0508], ["Si", 0.6666, 0.6665, 0.0504], ["Si", 0.8329, 0.0003, 0.0509], ["Si", 0.6668, 0.1666, 0.0512], ["Si", 0.8329, 0.4998, 0.0513], ["Si", 0.9998, 0.8334, 0.0506], ["Si", 0.9995, 0.3335, 0.0504], ["C", 0.1667, 0.5, 0.0633], ["C", 0.3333, 0.8333, 0.0633], ["C", 0.1667, 1.0, 0.0633], ["C", 0.3333, 0.3333, 0.0633], ["C", 0.5, 0.6667, 0.0633], ["C", 0.5, 0.1667, 0.0633], ["C", 0.6667, 0.5, 0.0633], ["C", 0.8333, 0.8333, 0.0633], ["C", 0.6667, 1.0, 0.0633], ["C", 0.8333, 0.3333, 0.0633], ["C", 0.0, 0.6667, 0.0633], ["C", 0.0, 0.1667, 0.0633], ["Si", 0.1667, 0.5, 0.1015], ["Si", 0.3333, 0.8333, 0.1015], ["Si", 0.1667, 1.0, 0.1015], ["Si", 0.3333, 0.3333, 0.1015], ["Si", 0.5, 0.6667, 0.1015], ["Si", 0.5, 0.1667, 0.1015], ["Si", 0.6667, 0.5, 0.1015], ["Si", 0.8333, 0.8333, 0.1015], ["Si", 0.6667, 1.0, 0.1015], ["Si", 0.8333, 0.3333, 0.1015], ["Si", 0.0, 0.6667, 0.1015], ["Si", 0.0, 0.1667, 0.1015], ["C", 0.1667, 0.6667, 0.1142], ["C", 0.3333, 0.0, 0.1142], ["C", 0.1667, 0.1667, 0.1142], ["C", 0.3333, 0.5, 0.1142], ["C", 0.5, 0.8333, 0.1142], ["C", 0.5, 0.3333, 0.1142], ["C", 0.6667, 0.6667, 0.1142], ["C", 0.8333, 0.0, 0.1142], ["C", 0.6667, 0.1667, 0.1142], ["C", 0.8333, 0.5, 0.1142], ["C", 0.0, 0.8333, 0.1142], ["C", 0.0, 0.3333, 0.1142], ["Si", 0.1667, 0.6667, 0.1522], ["Si", 0.3333, 0.0, 0.1522], ["Si", 0.1667, 0.1667, 0.1522], ["Si", 0.3333, 0.5, 0.1522], ["Si", 0.5, 0.8333, 0.1522], ["Si", 0.5, 0.3333, 0.1522], ["Si", 0.6667, 0.6667, 0.1522], ["Si", 0.8333, 0.0, 0.1522], ["Si", 0.6667, 0.1667, 0.1522], ["Si", 0.8333, 0.5, 0.1522], ["Si", 0.0, 0.8333, 0.1522], ["Si", 0.0, 0.3333, 0.1522], ["C", 1.0, 0.5, 0.1648], ["C", 0.1667, 0.8333, 0.1648], ["C", 0.0, 0.0, 0.1648], ["C", 0.1667, 0.3333, 0.1648], ["C", 0.3333, 0.6667, 0.1648], ["C", 0.3333, 0.1667, 0.1648], ["C", 0.5, 0.5, 0.1648], ["C", 0.6667, 0.8333, 0.1648], ["C", 0.5, 1.0, 0.1648], ["C", 0.6667, 0.3333, 0.1648], ["C", 0.8333, 0.6667, 0.1648], ["C", 0.8333, 0.1667, 0.1648], ["Si", 1.0, 0.5, 0.2029], ["Si", 0.1667, 0.8333, 0.2029], ["Si", 0.0, 0.0, 0.2029], ["Si", 0.1667, 0.3333, 0.2029], ["Si", 0.3333, 0.6667, 0.2029], ["Si", 0.3333, 0.1667, 0.2029], ["Si", 0.5, 0.5, 0.2029], ["Si", 0.6667, 0.8333, 0.2029], ["Si", 0.5, 1.0, 0.2029], ["Si", 0.6667, 0.3333, 0.2029], ["Si", 0.8333, 0.6667, 0.2029], ["Si", 0.8333, 0.1667, 0.2029], ["C", 0.1667, 0.6667, 0.2156], ["C", 0.3333, 0.0, 0.2156], ["C", 0.1667, 0.1667, 0.2156], ["C", 0.3333, 0.5, 0.2156], ["C", 0.5, 0.8333, 0.2156], ["C", 0.5, 0.3333, 0.2156], ["C", 0.6667, 0.6667, 0.2156], ["C", 0.8333, 0.0, 0.2156], ["C", 0.6667, 0.1667, 0.2156], ["C", 0.8333, 0.5, 0.2156], ["C", 0.0, 0.8333, 0.2156], ["C", 0.0, 0.3333, 0.2156], ["H", 0.1667, 0.6667, 0.2372], ["H", 0.3333, 0.0, 0.2372], ["H", 0.1667, 0.1667, 0.2372], ["H", 0.3333, 0.5, 0.2372], ["H", 0.5, 0.8333, 0.2372], ["H", 0.5, 0.3333, 0.2372], ["H", 0.6667, 0.6667, 0.2372], ["H", 0.8333, 0.0, 0.2372], ["H", 0.6667, 0.1667, 0.2372], ["H", 0.8333, 0.5, 0.2372], ["H", 0.0, 0.8333, 0.2372], ["H", 0.0, 0.3333, 0.2372], ["Nb", 0.1967, 0.1207, 0.6589], ["O", 0.0751, 0.2041, 0.6645], ["O", 0.1767, 0.8283, 0.9683], ["O", 0.8264, 0.0372, 0.6615], ["Nb", 0.1808, 0.6941, 0.6915], ["O", 0.9476, 0.6476, 0.8014], ["O", 0.1971, 0.5708, 0.6668], ["O", 0.811, 0.152, 0.9665], ["O", 0.7642, 0.0615, 0.8804], ["O", 0.7537, 0.2123, 0.7026], ["O", 0.9991, 0.6612, 0.9308], ["B", 0.8906, 0.8325, 0.5959], ["O", 0.5634, 0.2406, 0.7218], ["O", 0.5215, 0.2718, 0.8059], ["Nb", 0.3238, 0.328, 0.9483], ["O", 0.3236, 0.3173, 0.9137], ["B", 0.2344, 0.0066, 0.6004], ["O", 0.1789, 0.3682, 0.5846], ["B", 0.2465, 0.5006, 0.5975], ["O", 0.5127, 0.0125, 0.9684], ["O", 0.7845, 0.4181, 0.6785], ["O", 0.4341, 0.7866, 0.7621], ["O", 0.9865, 0.1656, 0.9209], ["B", 0.8159, 0.3098, 0.6822], ["O", 0.3505, 0.0224, 0.8835], ["B", 0.1688, 0.1045, 0.8493], ["O", 0.053, 0.5558, 0.6306], ["O", 0.8195, 0.8345, 0.6186], ["O", 0.9185, 0.2967, 0.6679], ["O", 0.3273, 0.1739, 0.9674], ["B", 0.1636, 0.5408, 0.6401], ["O", 0.5309, 0.7337, 0.7105], ["B", 0.8477, 0.586, 0.8174], ["O", 0.5188, 0.2121, 0.6276], ["O", 0.9847, 0.0041, 0.9674], ["Nb", 0.4392, 0.8307, 0.7256], ["O", 0.6582, 0.0891, 0.6418], ["O", 0.9915, 0.5022, 0.5851], ["O", 0.2728, 0.1813, 0.7464], ["B", 0.3328, 0.7129, 0.7817], ["O", 0.8534, 0.7011, 0.5845], ["O", 0.4806, 0.4765, 0.5843], ["O", 0.5797, 0.0266, 0.7274], ["B", 0.9358, 0.612, 0.9549], ["O", 0.1545, 0.9232, 0.7887], ["O", 0.1226, 0.1577, 0.8287], ["Nb", 0.3131, 0.5434, 0.8306], ["O", 0.3558, 0.8596, 0.69], ["O", 0.7471, 0.2358, 0.9107], ["O", 0.3149, 0.6326, 0.5847], ["B", 0.0336, 0.8617, 0.7013], ["O", 0.0216, 0.2394, 0.8618], ["B", 0.2074, 0.6, 0.8831], ["O", 0.3054, 0.6632, 0.9663], ["O", 0.5352, 0.4322, 0.7564], ["Nb", 0.8342, 0.982, 0.9432], ["O", 0.3404, 0.6019, 0.7938], ["Nb", 0.9532, 0.0848, 0.8875], ["Nb", 0.7534, 0.5679, 0.6635], ["B", 0.6959, 0.8369, 0.6129], ["O", 0.4867, 0.4864, 0.9663], ["O", 0.8093, 0.1731, 0.5854], ["O", 0.3164, 0.1429, 0.586], ["O", 0.169, 0.3342, 0.9668], ["Nb", 0.1972, 0.7072, 0.9395], ["O", 0.9101, 0.6906, 0.6486], ["B", 0.7039, 0.9931, 0.6467], ["O", 0.3197, 0.8749, 0.9206], ["O", 0.5181, 0.0278, 0.5855], ["O", 0.9806, 0.9662, 0.5844], ["O", 0.4454, 0.4773, 0.835], ["B", 0.4067, 0.1416, 0.8677], ["O", 0.1862, 0.8297, 0.8306], ["B", 0.5631, 0.6293, 0.7015], ["O", 0.6492, 0.8251, 0.5866], ["Nb", 0.6365, 0.1668, 0.9444], ["O", 0.0225, 0.726, 0.6989], ["O", 0.1949, 0.587, 0.9108], ["O", 0.1842, 0.8787, 0.5857], ["O", 0.8446, 0.6488, 0.9673], ["O", 0.4694, 0.1282, 0.9247], ["B", 0.6306, 0.1636, 0.7172], ["O", 0.6102, 0.5025, 0.6359], ["B", 0.2364, 0.7568, 0.8459], ["O", 0.6314, 0.3262, 0.5837], ["B", 0.9377, 0.1788, 0.6651], ["O", 0.3475, 0.7379, 0.8368], ["O", 0.5458, 0.2495, 0.8656], ["O", 0.8208, 0.3713, 0.6203], ["B", 0.7264, 0.1034, 0.9033], ["O", 0.317, 0.1586, 0.8495], ["Nb", 0.1845, 0.9812, 0.7518], ["O", 0.6699, 0.3208, 0.9679], ["O", 0.1287, 0.3806, 0.8226], ["B", 0.3789, 0.0094, 0.9096], ["B", 0.9512, 0.475, 0.6115], ["O", 0.2316, 0.7492, 0.7882], ["O", 0.628, 0.8608, 0.6339], ["B", 0.084, 0.2571, 0.8371], ["Nb", 0.6611, 0.1837, 0.6093], ["O", 0.2568, 0.5253, 0.8689], ["O", 0.3289, 0.1919, 0.6843], ["O", 0.1742, 0.6965, 0.8705], ["O", 0.2079, 0.0072, 0.6269], ["O", 0.2305, 0.6473, 0.7231], ["O", 0.025, 0.9038, 0.7276], ["O", 0.6676, 0.0047, 0.925], ["O", 0.8495, 0.9008, 0.9119], ["O", 0.0825, 0.0287, 0.8705], ["O", 0.243, 0.5009, 0.625], ["O", 0.9923, 0.5303, 0.9679], ["Nb", 0.4773, 0.3513, 0.6137], ["Nb", 0.4503, 0.3304, 0.7288], ["O", 0.7436, 0.5227, 0.8349], ["O", 0.0638, 0.948, 0.6799], ["O", 0.6886, 0.8443, 0.967], ["O", 0.3128, 0.2892, 0.6325], ["Nb", 0.5416, 0.3638, 0.8348], ["B", 0.1808, 0.8244, 0.8026], ["O", 0.6908, 0.6683, 0.6886], ["O", 0.2999, 0.9225, 0.7391], ["O", 0.467, 0.4851, 0.706]]}, "structure_after_r2scan": {"lattice_angstrom": [[9.228, 5.328, 0.0], [-9.228, 5.328, 0.0], [0.0, 0.0, 49.634]], "sites_fractional": [["Si", 0.9976, 0.5004, 0.5527], ["Si", 0.1718, 0.8412, 0.5523], ["Si", 0.9967, 0.995, 0.5517], ["Si", 0.1686, 0.339, 0.5517], ["Si", 0.3316, 0.6629, 0.5516], ["Si", 0.332, 0.1629, 0.5518], ["Si", 0.4977, 0.4962, 0.5515], ["Si", 0.6637, 0.8309, 0.5534], ["Si", 0.5052, 0.0053, 0.5529], ["Si", 0.6616, 0.333, 0.5512], ["Si", 0.8379, 0.6704, 0.5511], ["Si", 0.8318, 0.1694, 0.5526], ["C", 0.1658, 0.6689, 0.5407], ["C", 0.3376, 0.0019, 0.5389], ["C", 0.1645, 0.1665, 0.541], ["C", 0.3347, 0.5004, 0.5381], ["C", 0.499, 0.8334, 0.5408], ["C", 0.4955, 0.3305, 0.5387], ["C", 0.6665, 0.6661, 0.5401], ["C", 0.831, 0.9997, 0.5406], ["C", 0.6679, 0.1694, 0.5387], ["C", 0.8319, 0.5005, 0.5398], ["C", 0.0036, 0.8349, 0.5382], ["C", 0.9999, 0.3347, 0.5398], ["Si", 0.1663, 0.6673, 0.5019], ["Si", 0.3346, 0.0004, 0.5013], ["Si", 0.1661, 0.1666, 0.5019], ["Si", 0.3337, 0.5, 0.501], ["Si", 0.4998, 0.8335, 0.502], ["Si", 0.4987, 0.3322, 0.5011], ["Si", 0.6663, 0.6666, 0.5017], ["Si", 0.8325, 0.9998, 0.502], ["Si", 0.6667, 0.167, 0.5013], ["Si", 0.8331, 0.5, 0.5016], ["Si", 0.0009, 0.8335, 0.501], ["Si", 0.9997, 0.3335, 0.5017], ["C", 0.1667, 0.5, 0.4888], ["C", 0.3333, 0.8333, 0.4888], ["C", 0.1667, 1.0, 0.4888], ["C", 0.3333, 0.3333, 0.4888], ["C", 0.5, 0.6667, 0.4888], ["C", 0.5, 0.1667, 0.4888], ["C", 0.6667, 0.5, 0.4888], ["C", 0.8333, 0.8333, 0.4888], ["C", 0.6667, 1.0, 0.4888], ["C", 0.8333, 0.3333, 0.4888], ["C", 0.0, 0.6667, 0.4888], ["C", 0.0, 0.1667, 0.4888], ["Si", 0.1667, 0.5, 0.4507], ["Si", 0.3333, 0.8333, 0.4507], ["Si", 0.1667, 1.0, 0.4507], ["Si", 0.3333, 0.3333, 0.4507], ["Si", 0.5, 0.6667, 0.4507], ["Si", 0.5, 0.1667, 0.4507], ["Si", 0.6667, 0.5, 0.4507], ["Si", 0.8333, 0.8333, 0.4507], ["Si", 0.6667, 1.0, 0.4507], ["Si", 0.8333, 0.3333, 0.4507], ["Si", 0.0, 0.6667, 0.4507], ["Si", 0.0, 0.1667, 0.4507], ["C", 0.1667, 0.6667, 0.438], ["C", 0.3333, 0.0, 0.438], ["C", 0.1667, 0.1667, 0.438], ["C", 0.3333, 0.5, 0.438], ["C", 0.5, 0.8333, 0.438], ["C", 0.5, 0.3333, 0.438], ["C", 0.6667, 0.6667, 0.438], ["C", 0.8333, 0.0, 0.438], ["C", 0.6667, 0.1667, 0.438], ["C", 0.8333, 0.5, 0.438], ["C", 0.0, 0.8333, 0.438], ["C", 0.0, 0.3333, 0.438], ["Si", 0.1667, 0.6667, 0.3999], ["Si", 0.3333, 0.0, 0.3999], ["Si", 0.1667, 0.1667, 0.3999], ["Si", 0.3333, 0.5, 0.3999], ["Si", 0.5, 0.8333, 0.3999], ["Si", 0.5, 0.3333, 0.3999], ["Si", 0.6667, 0.6667, 0.3999], ["Si", 0.8333, 0.0, 0.3999], ["Si", 0.6667, 0.1667, 0.3999], ["Si", 0.8333, 0.5, 0.3999], ["Si", 0.0, 0.8333, 0.3999], ["Si", 0.0, 0.3333, 0.3999], ["C", 1.0, 0.5, 0.3874], ["C", 0.1667, 0.8333, 0.3874], ["C", 0.0, 0.0, 0.3874], ["C", 0.1667, 0.3333, 0.3874], ["C", 0.3333, 0.6667, 0.3874], ["C", 0.3333, 0.1667, 0.3874], ["C", 0.5, 0.5, 0.3874], ["C", 0.6667, 0.8333, 0.3874], ["C", 0.5, 1.0, 0.3874], ["C", 0.6667, 0.3333, 0.3874], ["C", 0.8333, 0.6667, 0.3874], ["C", 0.8333, 0.1667, 0.3874], ["Si", 1.0, 0.5, 0.3492], ["Si", 0.1667, 0.8333, 0.3492], ["Si", 0.0, 0.0, 0.3492], ["Si", 0.1667, 0.3333, 0.3492], ["Si", 0.3333, 0.6667, 0.3492], ["Si", 0.3333, 0.1667, 0.3492], ["Si", 0.5, 0.5, 0.3492], ["Si", 0.6667, 0.8333, 0.3492], ["Si", 0.5, 1.0, 0.3492], ["Si", 0.6667, 0.3333, 0.3492], ["Si", 0.8333, 0.6667, 0.3492], ["Si", 0.8333, 0.1667, 0.3492], ["C", 0.1667, 0.6667, 0.3365], ["C", 0.3333, 0.0, 0.3365], ["C", 0.1667, 0.1667, 0.3365], ["C", 0.3333, 0.5, 0.3365], ["C", 0.5, 0.8333, 0.3365], ["C", 0.5, 0.3333, 0.3365], ["C", 0.6667, 0.6667, 0.3365], ["C", 0.8333, 0.0, 0.3365], ["C", 0.6667, 0.1667, 0.3365], ["C", 0.8333, 0.5, 0.3365], ["C", 0.0, 0.8333, 0.3365], ["C", 0.0, 0.3333, 0.3365], ["H", 0.1667, 0.6667, 0.3149], ["H", 0.3333, 0.0, 0.3149], ["H", 0.1667, 0.1667, 0.3149], ["H", 0.3333, 0.5, 0.3149], ["H", 0.5, 0.8333, 0.3149], ["H", 0.5, 0.3333, 0.3149], ["H", 0.6667, 0.6667, 0.3149], ["H", 0.8333, 0.0, 0.3149], ["H", 0.6667, 0.1667, 0.3149], ["H", 0.8333, 0.5, 0.3149], ["H", 0.0, 0.8333, 0.3149], ["H", 0.0, 0.3333, 0.3149], ["Si", 0.9984, 0.5027, 0.0011], ["Si", 0.1684, 0.8328, 0.0001], ["Si", 0.9983, 0.9996, 0.0005], ["Si", 0.1652, 0.333, 0.0], ["Si", 0.3283, 0.6649, 0.9994], ["Si", 0.3317, 0.1649, 0.0005], ["Si", 0.4993, 0.4991, 0.9995], ["Si", 0.6681, 0.8331, 0.9997], ["Si", 0.5008, 0.9995, 0.0006], ["Si", 0.6665, 0.3312, 0.0013], ["Si", 0.8349, 0.6632, 0.9999], ["Si", 0.83, 0.1642, 0.9998], ["C", 0.1656, 0.666, 0.0136], ["C", 0.3338, 1.0, 0.0126], ["C", 0.1653, 0.166, 0.0128], ["C", 0.3329, 0.5003, 0.0121], ["C", 0.499, 0.8306, 0.0117], ["C", 0.4997, 0.3329, 0.0125], ["C", 0.6675, 0.6652, 0.0114], ["C", 0.8323, 0.9999, 0.0131], ["C", 0.6665, 0.1656, 0.0135], ["C", 0.8312, 0.4978, 0.0136], ["C", 0.9999, 0.8328, 0.0121], ["C", 0.9982, 0.3334, 0.0115], ["Si", 0.1666, 0.6665, 0.051], ["Si", 0.3333, 1.0, 0.0507], ["Si", 0.1663, 0.1664, 0.0507], ["Si", 0.3333, 0.5002, 0.0504], ["Si", 0.4997, 0.8325, 0.0503], ["Si", 0.4999, 0.3332, 0.0507], ["Si", 0.6668, 0.6663, 0.0503], ["Si", 0.8329, 0.0001, 0.0508], ["Si", 0.6668, 0.1664, 0.0511], ["Si", 0.8329, 0.4996, 0.0512], ["Si", 0.9999, 0.8332, 0.0505], ["Si", 0.9996, 0.3332, 0.0504], ["C", 0.1667, 0.5, 0.0633], ["C", 0.3333, 0.8333, 0.0633], ["C", 0.1667, 1.0, 0.0633], ["C", 0.3333, 0.3333, 0.0633], ["C", 0.5, 0.6667, 0.0633], ["C", 0.5, 0.1667, 0.0633], ["C", 0.6667, 0.5, 0.0633], ["C", 0.8333, 0.8333, 0.0633], ["C", 0.6667, 1.0, 0.0633], ["C", 0.8333, 0.3333, 0.0633], ["C", 0.0, 0.6667, 0.0633], ["C", 0.0, 0.1667, 0.0633], ["Si", 0.1667, 0.5, 0.1015], ["Si", 0.3333, 0.8333, 0.1015], ["Si", 0.1667, 1.0, 0.1015], ["Si", 0.3333, 0.3333, 0.1015], ["Si", 0.5, 0.6667, 0.1015], ["Si", 0.5, 0.1667, 0.1015], ["Si", 0.6667, 0.5, 0.1015], ["Si", 0.8333, 0.8333, 0.1015], ["Si", 0.6667, 1.0, 0.1015], ["Si", 0.8333, 0.3333, 0.1015], ["Si", 0.0, 0.6667, 0.1015], ["Si", 0.0, 0.1667, 0.1015], ["C", 0.1667, 0.6667, 0.1142], ["C", 0.3333, 0.0, 0.1142], ["C", 0.1667, 0.1667, 0.1142], ["C", 0.3333, 0.5, 0.1142], ["C", 0.5, 0.8333, 0.1142], ["C", 0.5, 0.3333, 0.1142], ["C", 0.6667, 0.6667, 0.1142], ["C", 0.8333, 0.0, 0.1142], ["C", 0.6667, 0.1667, 0.1142], ["C", 0.8333, 0.5, 0.1142], ["C", 0.0, 0.8333, 0.1142], ["C", 0.0, 0.3333, 0.1142], ["Si", 0.1667, 0.6667, 0.1522], ["Si", 0.3333, 0.0, 0.1522], ["Si", 0.1667, 0.1667, 0.1522], ["Si", 0.3333, 0.5, 0.1522], ["Si", 0.5, 0.8333, 0.1522], ["Si", 0.5, 0.3333, 0.1522], ["Si", 0.6667, 0.6667, 0.1522], ["Si", 0.8333, 0.0, 0.1522], ["Si", 0.6667, 0.1667, 0.1522], ["Si", 0.8333, 0.5, 0.1522], ["Si", 0.0, 0.8333, 0.1522], ["Si", 0.0, 0.3333, 0.1522], ["C", 1.0, 0.5, 0.1648], ["C", 0.1667, 0.8333, 0.1648], ["C", 0.0, 0.0, 0.1648], ["C", 0.1667, 0.3333, 0.1648], ["C", 0.3333, 0.6667, 0.1648], ["C", 0.3333, 0.1667, 0.1648], ["C", 0.5, 0.5, 0.1648], ["C", 0.6667, 0.8333, 0.1648], ["C", 0.5, 1.0, 0.1648], ["C", 0.6667, 0.3333, 0.1648], ["C", 0.8333, 0.6667, 0.1648], ["C", 0.8333, 0.1667, 0.1648], ["Si", 1.0, 0.5, 0.2029], ["Si", 0.1667, 0.8333, 0.2029], ["Si", 0.0, 0.0, 0.2029], ["Si", 0.1667, 0.3333, 0.2029], ["Si", 0.3333, 0.6667, 0.2029], ["Si", 0.3333, 0.1667, 0.2029], ["Si", 0.5, 0.5, 0.2029], ["Si", 0.6667, 0.8333, 0.2029], ["Si", 0.5, 1.0, 0.2029], ["Si", 0.6667, 0.3333, 0.2029], ["Si", 0.8333, 0.6667, 0.2029], ["Si", 0.8333, 0.1667, 0.2029], ["C", 0.1667, 0.6667, 0.2156], ["C", 0.3333, 0.0, 0.2156], ["C", 0.1667, 0.1667, 0.2156], ["C", 0.3333, 0.5, 0.2156], ["C", 0.5, 0.8333, 0.2156], ["C", 0.5, 0.3333, 0.2156], ["C", 0.6667, 0.6667, 0.2156], ["C", 0.8333, 0.0, 0.2156], ["C", 0.6667, 0.1667, 0.2156], ["C", 0.8333, 0.5, 0.2156], ["C", 0.0, 0.8333, 0.2156], ["C", 0.0, 0.3333, 0.2156], ["H", 0.1667, 0.6667, 0.2372], ["H", 0.3333, 0.0, 0.2372], ["H", 0.1667, 0.1667, 0.2372], ["H", 0.3333, 0.5, 0.2372], ["H", 0.5, 0.8333, 0.2372], ["H", 0.5, 0.3333, 0.2372], ["H", 0.6667, 0.6667, 0.2372], ["H", 0.8333, 0.0, 0.2372], ["H", 0.6667, 0.1667, 0.2372], ["H", 0.8333, 0.5, 0.2372], ["H", 0.0, 0.8333, 0.2372], ["H", 0.0, 0.3333, 0.2372], ["Nb", 0.2276, 0.1122, 0.6591], ["O", 0.0933, 0.1769, 0.6658], ["O", 0.1745, 0.8235, 0.9678], ["O", 0.8423, 0.0221, 0.6597], ["Nb", 0.2418, 0.682, 0.6934], ["O", 1.0, 0.6192, 0.8024], ["O", 0.222, 0.552, 0.6668], ["O", 0.8133, 0.1512, 0.9664], ["O", 0.7752, 0.0656, 0.8806], ["O", 0.8164, 0.2163, 0.7033], ["O", 0.0011, 0.6511, 0.9303], ["B", 0.8945, 0.8261, 0.5957], ["O", 0.5975, 0.2067, 0.7168], ["O", 0.4932, 0.2369, 0.8005], ["Nb", 0.3266, 0.3282, 0.9485], ["O", 0.3234, 0.3137, 0.914], ["B", 0.2471, 0.0057, 0.5996], ["O", 0.1844, 0.3689, 0.5845], ["B", 0.2647, 0.5017, 0.5968], ["O", 0.5141, 0.0099, 0.9678], ["O", 0.8259, 0.4111, 0.6778], ["O", 0.4983, 0.7805, 0.7631], ["O", 0.9886, 0.1681, 0.9216], ["B", 0.8606, 0.3058, 0.681], ["O", 0.3714, 0.0097, 0.8824], ["B", 0.1877, 0.1107, 0.8511], ["O", 0.0723, 0.5273, 0.6303], ["O", 0.821, 0.8225, 0.6185], ["O", 0.9474, 0.2826, 0.664], ["O", 0.3286, 0.1727, 0.9673], ["B", 0.189, 0.5246, 0.6398], ["O", 0.5976, 0.7223, 0.7111], ["B", 0.8801, 0.5481, 0.8125], ["O", 0.5282, 0.2078, 0.6275], ["O", 0.9862, 0.0026, 0.9674], ["Nb", 0.5047, 0.8173, 0.7259], ["O", 0.6807, 0.0907, 0.6415], ["O", 0.9951, 0.5015, 0.5852], ["O", 0.3266, 0.168, 0.7431], ["B", 0.3945, 0.7149, 0.7827], ["O", 0.859, 0.6964, 0.5839], ["O", 0.4838, 0.4733, 0.5842], ["O", 0.6438, 0.0144, 0.7261], ["B", 0.9384, 0.6076, 0.9547], ["O", 0.2083, 0.9219, 0.7877], ["O", 0.1466, 0.1696, 0.8307], ["Nb", 0.3507, 0.5399, 0.8325], ["O", 0.4214, 0.8409, 0.6899], ["O", 0.7493, 0.2353, 0.9108], ["O", 0.3223, 0.6333, 0.5841], ["B", 0.0864, 0.8483, 0.7007], ["O", 0.0323, 0.2441, 0.8625], ["B", 0.2409, 0.6028, 0.8837], ["O", 0.3083, 0.6615, 0.9664], ["O", 0.5978, 0.4159, 0.7504], ["Nb", 0.8356, 0.9812, 0.9436], ["O", 0.3851, 0.5974, 0.7955], ["Nb", 0.9628, 0.0885, 0.8884], ["Nb", 0.7937, 0.5519, 0.6589], ["B", 0.6998, 0.8291, 0.6126], ["O", 0.4899, 0.4877, 0.9661], ["O", 0.818, 0.1777, 0.5853], ["O", 0.3246, 0.143, 0.5857], ["O", 0.1699, 0.3317, 0.9668], ["Nb", 0.2, 0.702, 0.9396], ["O", 0.9475, 0.6814, 0.6441], ["B", 0.7183, 0.9879, 0.646], ["O", 0.3231, 0.8712, 0.9213], ["O", 0.5266, 0.0289, 0.5856], ["O", 0.9817, 0.9616, 0.5845], ["O", 0.4728, 0.4599, 0.8357], ["B", 0.425, 0.1207, 0.8647], ["O", 0.2509, 0.8451, 0.8302], ["B", 0.6233, 0.6169, 0.6998], ["O", 0.6557, 0.8221, 0.5863], ["Nb", 0.6386, 0.1667, 0.9445], ["O", 0.0862, 0.7184, 0.6975], ["O", 0.2122, 0.5881, 0.911], ["O", 0.1896, 0.8779, 0.5849], ["O", 0.8487, 0.6475, 0.9669], ["O", 0.4727, 0.1258, 0.9239], ["B", 0.6852, 0.1498, 0.7155], ["O", 0.635, 0.4993, 0.6345], ["B", 0.2897, 0.7642, 0.8461], ["O", 0.6381, 0.3253, 0.5837], ["B", 0.959, 0.1594, 0.6637], ["O", 0.3991, 0.74, 0.838], ["O", 0.5646, 0.2109, 0.858], ["O", 0.827, 0.3798, 0.6212], ["B", 0.7328, 0.1047, 0.9033], ["O", 0.3327, 0.1508, 0.8498], ["Nb", 0.2421, 0.9711, 0.7503], ["O", 0.6714, 0.3206, 0.9677], ["O", 0.1578, 0.394, 0.8249], ["B", 0.3872, 0.0032, 0.9093], ["B", 0.9634, 0.4684, 0.6118], ["O", 0.305, 0.7669, 0.7885], ["O", 0.633, 0.8567, 0.6334], ["B", 0.1056, 0.2676, 0.8391], ["Nb", 0.6712, 0.1831, 0.6094], ["O", 0.2939, 0.5271, 0.8707], ["O", 0.3669, 0.1869, 0.6834], ["O", 0.2172, 0.7022, 0.8697], ["O", 0.2291, 0.0047, 0.6264], ["O", 0.2977, 0.6336, 0.7244], ["O", 0.0794, 0.8869, 0.7273], ["O", 0.6723, 0.0054, 0.9248], ["O", 0.8574, 0.9034, 0.9123], ["O", 0.1014, 0.0403, 0.8725], ["O", 0.2807, 0.5049, 0.6242], ["O", 0.9936, 0.5257, 0.9679], ["Nb", 0.4911, 0.3521, 0.6133], ["Nb", 0.5003, 0.3123, 0.7237], ["O", 0.7548, 0.4749, 0.8242], ["O", 0.1077, 0.9346, 0.6797], ["O", 0.6879, 0.8414, 0.9667], ["O", 0.3293, 0.2866, 0.6332], ["Nb", 0.5509, 0.3328, 0.8295], ["B", 0.2508, 0.8395, 0.8024], ["O", 0.7496, 0.6563, 0.6862], ["O", 0.3539, 0.9066, 0.7373], ["O", 0.5208, 0.4733, 0.702]]}, "definitions": "The barrier for holes is the channel's valence edge less the insulator's, and that for electrons is the insulator's conduction edge less the channel's. By our own rule, the glass's valence edge passes over one filled level for every 20 anions, which in oxides usually puts it 0.2 to 0.7 eV under the highest, and with nitrogen can put it further. Its conduction edge passes over up to as many empty levels that are spread over fewer than ten atoms.", "run_times": ["r²SCAN and HSE06 on the channel's crystal (8 atoms): 8 s on 16 vCPUs (Intel Xeon).", "melt, quench and vibrations of the glass with PET-MAD, 6 runs (116 atoms): 2,376 to 4,167 s each on 4 vCPUs (AMD EPYC).", "r²SCAN relaxation of the glass in the DFT code, 6 runs (116 atoms): 283 to 1,138 s each on 16 vCPUs (AMD EPYC, Intel Xeon).", "levels of the glass in the DFT code, once with HSE06 and twice with dielectric-dependent PBE0, 6 runs (116 atoms): 295 to 1,042 s each on 16 vCPUs (AMD EPYC, Intel Xeon).", "melt and quench of the insulator on the channel with PET-MAD, 10 runs (290 atoms): 1,034 to 2,126 s each on 16 vCPUs (AMD EPYC, Intel Xeon).", "r²SCAN relaxation of the stack in the DFT code, 10 runs (386 atoms): 298 to 836 s each on 16 vCPUs (AMD EPYC, Intel Xeon)."]}